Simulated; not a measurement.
{"material": "amorphous Al₀.₈Ge₀.₂O₁.₁₆N₀.₂₉ on GaN", "family": "amorphous insulators on GaN and silicon carbide", "design": {"channel": "GaN", "host": "Al", "guest": "Ge", "share": 0.2, "nitrogen": 0.2}, "what": "one periodic stack of amorphous Al₀.₈Ge₀.₂O₁.₁₆N₀.₂₉ and GaN(0001), with two interfaces", "formula": "Al44Ga120Ge11H18N138O70", "method": "Quenched from the melt with the learned potential PET-MAD, and partly relaxed in r²SCAN with the channel's inner planes held. The barriers use this stack's line-up, HSE06 edges for the channel, and dielectric-dependent PBE0 edges for the vibrating glass. The channel is two mirrored halves, whose backs are capped with hydrogen and face each other across a gap.", "check_against_measurements": {"summary": "Barriers for holes were compared with 18 photoemission values from three groups, mostly of simple oxides on GaN. A change of insulator within one group's values was 0.63 eV off, against 1.03 eV for predicting no change, but among the metal oxides alone it was hardly better than predicting no change. Barriers for electrons failed the same check (1.6 eV off, no better than no change), and oxynitrides, the interface's own dipole and the other properties are unchecked.", "properties": {"barrier for holes": {"bar": "missed, with an error in a change of 0.63 eV, where 0.5 was allowed and predicting no change gives 1.03", "least_change_taken_as_resolved": "0.65 eV"}}, "failed": {"barrier for electrons": "an error in a change of 1.63 eV, against a bar of 0.50 and 1.60 for predicting no change"}}, "known_limit": "Against 12 measured cases on GaN and SiC, ten of this method's conduction edges were within about 0.8 eV, as often high as low. MgO's was about 3 eV too low, and that of an oxide of Al and Ti 1.5 eV too high. So a change in the barrier for electrons between insulators was no better than predicting none.", "caveats": ["By our own rule, a cell is partly crystallised if its cations' strongest Bragg peak is over half a perfect crystal's. Glassy ones have 0.15 to 0.4 of it, and some lie between.", "The hybrid's gaps of these glasses can miss those of real films by about 2 eV either way. Silica's is 9.9 eV against a measured 8.9 (Afanas'ev and Stesmans, 2000), and MgO's barriers on GaN are 2.3 eV for holes and 0.1 for electrons, against a measured 1.2 and 2.8 (Supardan and colleagues, 2019)."], "against_photoemission": "This very pair wasn't compared. In the check's Al₂O₃ on GaN, the insulator's conduction edge over the channel's valence edge is 0.13 eV above the median of 3 series of measurements (whose values span 0.8 eV), and the barrier for holes is within 0.1 eV of the median of 2 series of measurements (whose values span 0.8 eV). Nitrogen moves the valence edge, and this design may miss by another amount.", "quench_ps": 13.8, "partly_crystallised": false, "strongest_bragg_peak_of_the_cations": 0.234, "barriers_ev": {"electrons": 1.829, "holes": 0.616}, "r2scan_gap_at_one_k_point_ev": 1.272, "largest_force_left_ev_angstrom": 0.088, "structure_from_learned_potential": {"lattice_angstrom": [[9.567, 5.524, 0.0], [-9.567, 5.524, 0.0], [0.0, 0.0, 46.996]], "sites_fractional": [["Ga", 0.9989, 0.4989, 0.5975], ["Ga", 0.1723, 0.8401, 0.596], ["Ga", 0.0056, 0.011, 0.5951], ["Ga", 0.1773, 0.3408, 0.5961], ["Ga", 0.3424, 0.6737, 0.598], ["Ga", 0.3358, 0.1723, 0.5939], ["Ga", 0.5051, 0.5051, 0.5984], ["Ga", 0.674, 0.8405, 0.5957], ["Ga", 0.5051, 0.007, 0.5935], ["Ga", 0.6674, 0.338, 0.5965], ["Ga", 0.8407, 0.674, 0.5988], ["Ga", 0.8339, 0.17, 0.5994], ["N", 0.1699, 0.6683, 0.5854], ["N", 0.3376, 0.0048, 0.582], ["N", 0.1707, 0.1741, 0.5812], ["N", 0.3415, 0.5093, 0.5835], ["N", 0.5048, 0.8383, 0.5827], ["N", 0.5019, 0.3401, 0.5828], ["N", 0.6724, 0.6719, 0.5843], ["N", 0.8363, 0.0071, 0.5827], ["N", 0.6726, 0.1729, 0.5823], ["N", 0.8369, 0.5049, 0.5835], ["N", 0.0054, 0.8412, 0.5837], ["N", 0.0043, 0.3352, 0.5848], ["Ga", 0.1672, 0.6663, 0.5425], ["Ga", 0.3336, 0.0004, 0.5408], ["Ga", 0.1667, 0.1676, 0.5407], ["Ga", 0.335, 0.5013, 0.542], ["Ga", 0.5004, 0.8332, 0.5413], ["Ga", 0.5007, 0.3349, 0.5416], ["Ga", 0.6675, 0.6669, 0.5424], ["Ga", 0.8334, 0.0014, 0.5416], ["Ga", 0.6686, 0.1681, 0.5414], ["Ga", 0.8338, 0.5008, 0.5421], ["Ga", 0.9999, 0.8338, 0.542], ["Ga", 0.0, 0.3329, 0.5425], ["N", 0.0, 0.5, 0.5281], ["N", 0.1667, 0.8333, 0.5281], ["N", 0.0, 0.0, 0.5281], ["N", 0.1667, 0.3333, 0.5281], ["N", 0.3333, 0.6667, 0.5281], ["N", 0.3333, 0.1667, 0.5281], ["N", 0.5, 0.5, 0.5281], ["N", 0.6667, 0.8333, 0.5281], ["N", 0.5, 0.0, 0.5281], ["N", 0.6667, 0.3333, 0.5281], ["N", 0.8333, 0.6667, 0.5281], ["N", 0.8333, 0.1667, 0.5281], ["Ga", 0.0, 0.5, 0.4865], ["Ga", 0.1667, 0.8333, 0.4865], ["Ga", 0.0, 0.0, 0.4865], ["Ga", 0.1667, 0.3333, 0.4865], ["Ga", 0.3333, 0.6667, 0.4865], ["Ga", 0.3333, 0.1667, 0.4865], ["Ga", 0.5, 0.5, 0.4865], ["Ga", 0.6667, 0.8333, 0.4865], ["Ga", 0.5, 0.0, 0.4865], ["Ga", 0.6667, 0.3333, 0.4865], ["Ga", 0.8333, 0.6667, 0.4865], ["Ga", 0.8333, 0.1667, 0.4865], ["N", 0.1667, 0.6667, 0.4729], ["N", 0.3333, 1.0, 0.4729], ["N", 0.1667, 0.1667, 0.4729], ["N", 0.3333, 0.5, 0.4729], ["N", 0.5, 0.8333, 0.4729], ["N", 0.5, 0.3333, 0.4729], ["N", 0.6667, 0.6667, 0.4729], ["N", 0.8333, 1.0, 0.4729], ["N", 0.6667, 0.1667, 0.4729], ["N", 0.8333, 0.5, 0.4729], ["N", 0.0, 0.8333, 0.4729], ["N", 1.0, 0.3333, 0.4729], ["Ga", 0.1667, 0.6667, 0.4312], ["Ga", 0.3333, 1.0, 0.4312], ["Ga", 0.1667, 0.1667, 0.4312], ["Ga", 0.3333, 0.5, 0.4312], ["Ga", 0.5, 0.8333, 0.4312], ["Ga", 0.5, 0.3333, 0.4312], ["Ga", 0.6667, 0.6667, 0.4312], ["Ga", 0.8333, 1.0, 0.4312], ["Ga", 0.6667, 0.1667, 0.4312], ["Ga", 0.8333, 0.5, 0.4312], ["Ga", 0.0, 0.8333, 0.4312], ["Ga", 1.0, 0.3333, 0.4312], ["N", 0.0, 0.5, 0.4176], ["N", 0.1667, 0.8333, 0.4176], ["N", 0.0, 0.0, 0.4176], ["N", 0.1667, 0.3333, 0.4176], ["N", 0.3333, 0.6667, 0.4176], ["N", 0.3333, 0.1667, 0.4176], ["N", 0.5, 0.5, 0.4176], ["N", 0.6667, 0.8333, 0.4176], ["N", 0.5, 0.0, 0.4176], ["N", 0.6667, 0.3333, 0.4176], ["N", 0.8333, 0.6667, 0.4176], ["N", 0.8333, 0.1667, 0.4176], ["Ga", 0.0, 0.5, 0.376], ["Ga", 0.1667, 0.8333, 0.376], ["Ga", 0.0, 0.0, 0.376], ["Ga", 0.1667, 0.3333, 0.376], ["Ga", 0.3333, 0.6667, 0.376], ["Ga", 0.3333, 0.1667, 0.376], ["Ga", 0.5, 0.5, 0.376], ["Ga", 0.6667, 0.8333, 0.376], ["Ga", 0.5, 0.0, 0.376], ["Ga", 0.6667, 0.3333, 0.376], ["Ga", 0.8333, 0.6667, 0.376], ["Ga", 0.8333, 0.1667, 0.376], ["N", 0.1667, 0.6667, 0.3623], ["N", 0.3333, 1.0, 0.3623], ["N", 0.1667, 0.1667, 0.3623], ["N", 0.3333, 0.5, 0.3623], ["N", 0.5, 0.8333, 0.3623], ["N", 0.5, 0.3333, 0.3623], ["N", 0.6667, 0.6667, 0.3623], ["N", 0.8333, 1.0, 0.3623], ["N", 0.6667, 0.1667, 0.3623], ["N", 0.8333, 0.5, 0.3623], ["N", 0.0, 0.8333, 0.3623], ["N", 1.0, 0.3333, 0.3623], ["H", 0.3333, 1.0, 0.3406], ["H", 0.1667, 0.1667, 0.3406], ["H", 0.3333, 0.5, 0.3406], ["H", 0.5, 0.8333, 0.3406], ["H", 0.6667, 0.6667, 0.3406], ["H", 0.6667, 0.1667, 0.3406], ["H", 0.8333, 0.5, 0.3406], ["H", 0.0, 0.8333, 0.3406], ["H", 1.0, 0.3333, 0.3406], ["Ga", 0.999, 0.4926, 0.0016], ["Ga", 0.1545, 0.8202, 0.9994], ["Ga", 0.9895, 0.9818, 0.9988], ["Ga", 0.1689, 0.3367, 0.9968], ["Ga", 0.3283, 0.6706, 0.9986], ["Ga", 0.33, 0.1641, 0.0064], ["Ga", 0.4949, 0.5037, 0.0027], ["Ga", 0.657, 0.8287, 0.0017], ["Ga", 0.5016, 0.0026, 0.9998], ["Ga", 0.6667, 0.3301, 0.9986], ["Ga", 0.8204, 0.6519, 0.9986], ["Ga", 0.8461, 0.1628, 0.9988], ["N", 0.1626, 0.6644, 0.0153], ["N", 0.328, 0.9945, 0.0119], ["N", 0.1587, 0.1593, 0.011], ["N", 0.3265, 0.5005, 0.0134], ["N", 0.4962, 0.8354, 0.0146], ["N", 0.4983, 0.3319, 0.0136], ["N", 0.6629, 0.6664, 0.0147], ["N", 0.8302, 0.9924, 0.0136], ["N", 0.6745, 0.1665, 0.0116], ["N", 0.8294, 0.4907, 0.014], ["N", 0.9914, 0.8218, 0.0139], ["N", 0.0024, 0.3244, 0.0141], ["Ga", 0.1666, 0.6665, 0.0556], ["Ga", 0.3324, 0.9968, 0.0555], ["Ga", 0.1632, 0.166, 0.055], ["Ga", 0.3312, 0.5005, 0.055], ["Ga", 0.4991, 0.8328, 0.0555], ["Ga", 0.502, 0.3347, 0.056], ["Ga", 0.6677, 0.6677, 0.0558], ["Ga", 0.8329, 0.9992, 0.0552], ["Ga", 0.6689, 0.1674, 0.0544], ["Ga", 0.8335, 0.4994, 0.0551], ["Ga", 0.9989, 0.8314, 0.055], ["Ga", 0.0003, 0.3321, 0.0552], ["N", 0.0, 0.5, 0.0689], ["N", 0.1667, 0.8333, 0.0689], ["N", 0.0, 0.0, 0.0689], ["N", 0.1667, 0.3333, 0.0689], ["N", 0.3333, 0.6667, 0.0689], ["N", 0.3333, 0.1667, 0.0689], ["N", 0.5, 0.5, 0.0689], ["N", 0.6667, 0.8333, 0.0689], ["N", 0.5, 0.0, 0.0689], ["N", 0.6667, 0.3333, 0.0689], ["N", 0.8333, 0.6667, 0.0689], ["N", 0.8333, 0.1667, 0.0689], ["Ga", 0.0, 0.5, 0.1105], ["Ga", 0.1667, 0.8333, 0.1105], ["Ga", 0.0, 0.0, 0.1105], ["Ga", 0.1667, 0.3333, 0.1105], ["Ga", 0.3333, 0.6667, 0.1105], ["Ga", 0.3333, 0.1667, 0.1105], ["Ga", 0.5, 0.5, 0.1105], ["Ga", 0.6667, 0.8333, 0.1105], ["Ga", 0.5, 0.0, 0.1105], ["Ga", 0.6667, 0.3333, 0.1105], ["Ga", 0.8333, 0.6667, 0.1105], ["Ga", 0.8333, 0.1667, 0.1105], ["N", 0.1667, 0.6667, 0.1241], ["N", 0.3333, 1.0, 0.1241], ["N", 0.1667, 0.1667, 0.1241], ["N", 0.3333, 0.5, 0.1241], ["N", 0.5, 0.8333, 0.1241], ["N", 0.5, 0.3333, 0.1241], ["N", 0.6667, 0.6667, 0.1241], ["N", 0.8333, 1.0, 0.1241], ["N", 0.6667, 0.1667, 0.1241], ["N", 0.8333, 0.5, 0.1241], ["N", 0.0, 0.8333, 0.1241], ["N", 1.0, 0.3333, 0.1241], ["Ga", 0.1667, 0.6667, 0.1658], ["Ga", 0.3333, 1.0, 0.1658], ["Ga", 0.1667, 0.1667, 0.1658], ["Ga", 0.3333, 0.5, 0.1658], ["Ga", 0.5, 0.8333, 0.1658], ["Ga", 0.5, 0.3333, 0.1658], ["Ga", 0.6667, 0.6667, 0.1658], ["Ga", 0.8333, 1.0, 0.1658], ["Ga", 0.6667, 0.1667, 0.1658], ["Ga", 0.8333, 0.5, 0.1658], ["Ga", 0.0, 0.8333, 0.1658], ["Ga", 1.0, 0.3333, 0.1658], ["N", 0.0, 0.5, 0.1794], ["N", 0.1667, 0.8333, 0.1794], ["N", 0.0, 0.0, 0.1794], ["N", 0.1667, 0.3333, 0.1794], ["N", 0.3333, 0.6667, 0.1794], ["N", 0.3333, 0.1667, 0.1794], ["N", 0.5, 0.5, 0.1794], ["N", 0.6667, 0.8333, 0.1794], ["N", 0.5, 0.0, 0.1794], ["N", 0.6667, 0.3333, 0.1794], ["N", 0.8333, 0.6667, 0.1794], ["N", 0.8333, 0.1667, 0.1794], ["Ga", 0.0, 0.5, 0.2211], ["Ga", 0.1667, 0.8333, 0.2211], ["Ga", 0.0, 0.0, 0.2211], ["Ga", 0.1667, 0.3333, 0.2211], ["Ga", 0.3333, 0.6667, 0.2211], ["Ga", 0.3333, 0.1667, 0.2211], ["Ga", 0.5, 0.5, 0.2211], ["Ga", 0.6667, 0.8333, 0.2211], ["Ga", 0.5, 0.0, 0.2211], ["Ga", 0.6667, 0.3333, 0.2211], ["Ga", 0.8333, 0.6667, 0.2211], ["Ga", 0.8333, 0.1667, 0.2211], ["N", 0.1667, 0.6667, 0.2347], ["N", 0.3333, 1.0, 0.2347], ["N", 0.1667, 0.1667, 0.2347], ["N", 0.3333, 0.5, 0.2347], ["N", 0.5, 0.8333, 0.2347], ["N", 0.5, 0.3333, 0.2347], ["N", 0.6667, 0.6667, 0.2347], ["N", 0.8333, 1.0, 0.2347], ["N", 0.6667, 0.1667, 0.2347], ["N", 0.8333, 0.5, 0.2347], ["N", 0.0, 0.8333, 0.2347], ["N", 1.0, 0.3333, 0.2347], ["H", 0.3333, 1.0, 0.2564], ["H", 0.1667, 0.1667, 0.2564], ["H", 0.3333, 0.5, 0.2564], ["H", 0.5, 0.8333, 0.2564], ["H", 0.6667, 0.6667, 0.2564], ["H", 0.6667, 0.1667, 0.2564], ["H", 0.8333, 0.5, 0.2564], ["H", 0.0, 0.8333, 0.2564], ["H", 1.0, 0.3333, 0.2564], ["Al", 0.0479, 0.9743, 0.8307], ["N", 0.9389, 0.7627, 0.9051], ["O", 0.2159, 0.3255, 0.957], ["O", 0.9437, 0.4904, 0.819], ["Ge", 0.5754, 0.2379, 0.8021], ["Al", 0.676, 0.5733, 0.6599], ["N", 0.4957, 0.8842, 0.9081], ["O", 0.9913, 0.673, 0.8597], ["Al", 0.5242, 0.3556, 0.7452], ["N", 0.7878, 0.6098, 0.96], ["Al", 0.1575, 0.7602, 0.709], ["O", 0.1011, 0.0872, 0.9167], ["Al", 0.6234, 0.474, 0.9472], ["O", 0.7624, 0.5722, 0.7937], ["O", 0.0948, 0.6638, 0.6773], ["O", 0.6866, 0.4707, 0.8839], ["O", 0.6416, 0.2596, 0.8367], ["O", 0.9359, 0.389, 0.6947], ["O", 0.7801, 0.5068, 0.679], ["O", 0.9333, 0.9048, 0.9608], ["Al", 0.7289, 0.8602, 0.7575], ["Al", 0.2158, 0.0833, 0.8881], ["Al", 0.5893, 0.6583, 0.722], ["Al", 0.6128, 0.1785, 0.9362], ["Ge", 0.19, 0.6464, 0.768], ["O", 0.1629, 0.6221, 0.7296], ["O", 0.1918, 0.8499, 0.6354], ["N", 0.7566, 0.0816, 0.8662], ["O", 0.5157, 0.1619, 0.9042], ["O", 0.0113, 0.8142, 0.8137], ["O", 0.4982, 0.5165, 0.964], ["O", 0.6219, 0.3149, 0.959], ["O", 0.4853, 0.3981, 0.9208], ["N", 0.735, 0.2937, 0.779], ["O", 0.9719, 0.4736, 0.638], ["Al", 0.9405, 0.8945, 0.7107], ["O", 0.7627, 0.193, 0.9228], ["O", 0.0854, 0.607, 0.9154], ["Al", 0.5724, 0.6876, 0.8403], ["N", 0.3324, 0.719, 0.9606], ["Al", 0.449, 0.8624, 0.7418], ["N", 0.8381, 0.067, 0.7657], ["O", 0.3314, 0.3166, 0.679], ["N", 0.4008, 0.0697, 0.7989], ["O", 0.5574, 0.9219, 0.6834], ["O", 0.3968, 0.695, 0.637], ["Al", 0.8638, 0.2321, 0.8924], ["O", 0.6876, 0.8779, 0.6359], ["N", 0.4964, 0.3345, 0.7856], ["Ge", 0.7013, 0.123, 0.7694], ["O", 0.7724, 0.7739, 0.7311], ["Al", 0.3992, 0.6988, 0.8935], ["O", 0.6806, 0.3982, 0.73], ["O", 0.6533, 0.1996, 0.6874], ["N", 0.1856, 0.442, 0.8342], ["O", 0.2249, 0.3589, 0.6347], ["O", 0.0343, 0.0331, 0.7355], ["Al", 0.9391, 0.7514, 0.9443], ["O", 0.3546, 0.2289, 0.875], ["O", 0.3453, 0.88, 0.7149], ["Ge", 0.1534, 0.1985, 0.6554], ["N", 0.636, 0.0241, 0.8044], ["Al", 0.9562, 0.9322, 0.8992], ["O", 0.9561, 0.3893, 0.8721], ["N", 0.2413, 0.6613, 0.8737], ["O", 0.5209, 0.0302, 0.96], ["Ge", 0.2413, 0.9993, 0.6542], ["O", 0.5768, 0.0458, 0.7396], ["Al", 0.3691, 0.4493, 0.9367], ["Al", 0.4896, 0.8642, 0.947], ["Al", 0.9503, 0.3232, 0.6598], ["O", 0.5641, 0.7393, 0.8761], ["O", 0.5006, 0.5343, 0.8216], ["Al", 0.1139, 0.7375, 0.8887], ["O", 0.1903, 0.1418, 0.8223], ["O", 0.0031, 0.0619, 0.6327], ["O", 0.7553, 0.7105, 0.8462], ["Al", 0.2823, 0.6299, 0.8371], ["Ge", 0.3086, 0.1695, 0.6983], ["N", 0.145, 0.0511, 0.6793], ["Al", 0.8235, 0.7512, 0.8101], ["Al", 0.1222, 0.4679, 0.7072], ["N", 0.8442, 0.6708, 0.6386], ["O", 0.458, 0.7529, 0.8264], ["O", 0.0549, 0.996, 0.8672], ["O", 0.5144, 0.0039, 0.6339], ["Ge", 0.9426, 0.6049, 0.6579], ["O", 0.2853, 0.1445, 0.6319], ["O", 0.5199, 0.5133, 0.638], ["Ge", 0.2878, 0.4245, 0.7551], ["Al", 0.4132, 0.8917, 0.8129], ["Al", 0.1488, 0.643, 0.9502], ["O", 0.3163, 0.5335, 0.912], ["O", 0.2677, 0.5225, 0.6856], ["Al", 0.1235, 0.4875, 0.8943], ["Al", 0.6619, 0.923, 0.8885], ["Al", 0.65, 0.1733, 0.6493], ["O", 0.6382, 0.3078, 0.6341], ["O", 0.0985, 0.772, 0.9609], ["Al", 0.6355, 0.0998, 0.8429], ["N", 0.8119, 0.1685, 0.6406], ["O", 0.3836, 0.2005, 0.7309], ["Al", 0.4254, 0.9864, 0.8882], ["Al", 0.5075, 0.0351, 0.7007], ["O", 0.6469, 0.8675, 0.962], ["O", 0.9229, 0.1348, 0.961], ["O", 0.2429, 0.931, 0.8916], ["Al", 0.1543, 0.2885, 0.8156], ["O", 0.3916, 0.0778, 0.6789], ["Ge", 0.0333, 0.1722, 0.7506], ["N", 0.2038, 0.256, 0.7772], ["O", 0.0267, 0.2273, 0.6731], ["Al", 0.0689, 0.2143, 0.9358], ["O", 0.89, 0.9472, 0.8163], ["O", 0.8064, 0.9407, 0.9108], ["O", 0.9632, 0.225, 0.8173], ["O", 0.2626, 0.5425, 0.777], ["O", 0.0395, 0.8131, 0.7135], ["N", 0.1263, 0.3437, 0.7333], ["O", 0.4593, 0.9767, 0.8512], ["Al", 0.7626, 0.3715, 0.7018], ["Al", 0.8555, 0.4814, 0.7867], ["O", 0.0241, 0.6208, 0.7748], ["Al", 0.8533, 0.0257, 0.6556], ["O", 0.8522, 0.93, 0.6842], ["Al", 0.8226, 0.0558, 0.8102], ["Al", 0.5777, 0.5379, 0.7896], ["O", 0.6893, 0.749, 0.7876], ["Al", 0.3842, 0.4941, 0.6655], ["Ge", 0.3163, 0.1763, 0.7923], ["Ge", 0.5263, 0.8575, 0.6495], ["Al", 0.0463, 0.6786, 0.8239], ["Al", 0.5208, 0.3246, 0.8896], ["Al", 0.8162, 0.9598, 0.9484], ["O", 0.5578, 0.7895, 0.7396], ["O", 0.5656, 0.5976, 0.6864], ["O", 0.0421, 0.3035, 0.9085], ["N", 0.4818, 0.504, 0.7479], ["O", 0.0501, 0.4809, 0.9661], ["O", 0.2237, 0.7361, 0.818], ["Al", 0.8217, 0.6358, 0.8748], ["O", 0.3457, 0.8135, 0.7722], ["Al", 0.9989, 0.385, 0.8364]]}, "structure_after_r2scan": {"lattice_angstrom": [[9.567, 5.524, 0.0], [-9.567, 5.524, 0.0], [0.0, 0.0, 46.996]], "sites_fractional": [["Ga", 0.9978, 0.4982, 0.5978], ["Ga", 0.1714, 0.8396, 0.5963], ["Ga", 0.0048, 0.0106, 0.5954], ["Ga", 0.1767, 0.3404, 0.5964], ["Ga", 0.3412, 0.6728, 0.5981], ["Ga", 0.3348, 0.1714, 0.5944], ["Ga", 0.504, 0.5045, 0.5989], ["Ga", 0.6731, 0.8396, 0.5959], ["Ga", 0.5042, 0.0062, 0.5937], ["Ga", 0.6666, 0.337, 0.5967], ["Ga", 0.8393, 0.6732, 0.5992], ["Ga", 0.8329, 0.169, 0.5996], ["N", 0.169, 0.6678, 0.5855], ["N", 0.337, 0.0042, 0.5822], ["N", 0.1701, 0.1737, 0.5814], ["N", 0.3411, 0.5089, 0.5836], ["N", 0.5042, 0.8378, 0.5828], ["N", 0.501, 0.3395, 0.5831], ["N", 0.6712, 0.6711, 0.5844], ["N", 0.8355, 0.0063, 0.5828], ["N", 0.6717, 0.172, 0.5824], ["N", 0.8362, 0.5044, 0.5836], ["N", 0.0046, 0.8407, 0.5839], ["N", 0.0037, 0.3348, 0.585], ["Ga", 0.167, 0.6662, 0.5426], ["Ga", 0.3336, 0.0005, 0.541], ["Ga", 0.1667, 0.1676, 0.5409], ["Ga", 0.335, 0.5013, 0.5421], ["Ga", 0.5005, 0.8333, 0.5415], ["Ga", 0.5005, 0.3348, 0.5418], ["Ga", 0.6674, 0.6668, 0.5425], ["Ga", 0.8334, 0.0014, 0.5417], ["Ga", 0.6684, 0.168, 0.5415], ["Ga", 0.8337, 0.5007, 0.5423], ["Ga", 0.9998, 0.8339, 0.5422], ["Ga", 1.0, 0.3328, 0.5427], ["N", 0.0, 0.5, 0.5281], ["N", 0.1667, 0.8333, 0.5281], ["N", 0.0, 0.0, 0.5281], ["N", 0.1667, 0.3333, 0.5281], ["N", 0.3333, 0.6667, 0.5281], ["N", 0.3333, 0.1667, 0.5281], ["N", 0.5, 0.5, 0.5281], ["N", 0.6667, 0.8333, 0.5281], ["N", 0.5, 0.0, 0.5281], ["N", 0.6667, 0.3333, 0.5281], ["N", 0.8333, 0.6667, 0.5281], ["N", 0.8333, 0.1667, 0.5281], ["Ga", 0.0, 0.5, 0.4865], ["Ga", 0.1667, 0.8333, 0.4865], ["Ga", 0.0, 0.0, 0.4865], ["Ga", 0.1667, 0.3333, 0.4865], ["Ga", 0.3333, 0.6667, 0.4865], ["Ga", 0.3333, 0.1667, 0.4865], ["Ga", 0.5, 0.5, 0.4865], ["Ga", 0.6667, 0.8333, 0.4865], ["Ga", 0.5, 0.0, 0.4865], ["Ga", 0.6667, 0.3333, 0.4865], ["Ga", 0.8333, 0.6667, 0.4865], ["Ga", 0.8333, 0.1667, 0.4865], ["N", 0.1667, 0.6667, 0.4729], ["N", 0.3333, 1.0, 0.4729], ["N", 0.1667, 0.1667, 0.4729], ["N", 0.3333, 0.5, 0.4729], ["N", 0.5, 0.8333, 0.4729], ["N", 0.5, 0.3333, 0.4729], ["N", 0.6667, 0.6667, 0.4729], ["N", 0.8333, 1.0, 0.4729], ["N", 0.6667, 0.1667, 0.4729], ["N", 0.8333, 0.5, 0.4729], ["N", 0.0, 0.8333, 0.4729], ["N", 1.0, 0.3333, 0.4729], ["Ga", 0.1667, 0.6667, 0.4312], ["Ga", 0.3333, 1.0, 0.4312], ["Ga", 0.1667, 0.1667, 0.4312], ["Ga", 0.3333, 0.5, 0.4312], ["Ga", 0.5, 0.8333, 0.4312], ["Ga", 0.5, 0.3333, 0.4312], ["Ga", 0.6667, 0.6667, 0.4312], ["Ga", 0.8333, 1.0, 0.4312], ["Ga", 0.6667, 0.1667, 0.4312], ["Ga", 0.8333, 0.5, 0.4312], ["Ga", 0.0, 0.8333, 0.4312], ["Ga", 1.0, 0.3333, 0.4312], ["N", 0.0, 0.5, 0.4176], ["N", 0.1667, 0.8333, 0.4176], ["N", 0.0, 0.0, 0.4176], ["N", 0.1667, 0.3333, 0.4176], ["N", 0.3333, 0.6667, 0.4176], ["N", 0.3333, 0.1667, 0.4176], ["N", 0.5, 0.5, 0.4176], ["N", 0.6667, 0.8333, 0.4176], ["N", 0.5, 0.0, 0.4176], ["N", 0.6667, 0.3333, 0.4176], ["N", 0.8333, 0.6667, 0.4176], ["N", 0.8333, 0.1667, 0.4176], ["Ga", 0.0, 0.5, 0.376], ["Ga", 0.1667, 0.8333, 0.376], ["Ga", 0.0, 0.0, 0.376], ["Ga", 0.1667, 0.3333, 0.376], ["Ga", 0.3333, 0.6667, 0.376], ["Ga", 0.3333, 0.1667, 0.376], ["Ga", 0.5, 0.5, 0.376], ["Ga", 0.6667, 0.8333, 0.376], ["Ga", 0.5, 0.0, 0.376], ["Ga", 0.6667, 0.3333, 0.376], ["Ga", 0.8333, 0.6667, 0.376], ["Ga", 0.8333, 0.1667, 0.376], ["N", 0.1667, 0.6667, 0.3623], ["N", 0.3333, 1.0, 0.3623], ["N", 0.1667, 0.1667, 0.3623], ["N", 0.3333, 0.5, 0.3623], ["N", 0.5, 0.8333, 0.3623], ["N", 0.5, 0.3333, 0.3623], ["N", 0.6667, 0.6667, 0.3623], ["N", 0.8333, 1.0, 0.3623], ["N", 0.6667, 0.1667, 0.3623], ["N", 0.8333, 0.5, 0.3623], ["N", 0.0, 0.8333, 0.3623], ["N", 1.0, 0.3333, 0.3623], ["H", 0.3333, 1.0, 0.3406], ["H", 0.1667, 0.1667, 0.3406], ["H", 0.3333, 0.5, 0.3406], ["H", 0.5, 0.8333, 0.3406], ["H", 0.6667, 0.6667, 0.3406], ["H", 0.6667, 0.1667, 0.3406], ["H", 0.8333, 0.5, 0.3406], ["H", 0.0, 0.8333, 0.3406], ["H", 1.0, 0.3333, 0.3406], ["Ga", 0.9987, 0.4908, 0.0016], ["Ga", 0.1533, 0.8184, 0.9993], ["Ga", 0.9883, 0.9802, 0.9987], ["Ga", 0.1676, 0.3358, 0.9967], ["Ga", 0.3279, 0.6698, 0.9987], ["Ga", 0.3295, 0.164, 0.0058], ["Ga", 0.4945, 0.5028, 0.0023], ["Ga", 0.6564, 0.8277, 0.0017], ["Ga", 0.5008, 0.0015, 0.9998], ["Ga", 0.6664, 0.3293, 0.9985], ["Ga", 0.8196, 0.6506, 0.9985], ["Ga", 0.8454, 0.1611, 0.9987], ["N", 0.162, 0.6632, 0.0155], ["N", 0.3273, 0.994, 0.012], ["N", 0.158, 0.1585, 0.0112], ["N", 0.3262, 0.499, 0.0134], ["N", 0.4961, 0.8351, 0.0147], ["N", 0.4983, 0.3315, 0.0136], ["N", 0.6622, 0.6654, 0.0148], ["N", 0.8296, 0.9911, 0.0137], ["N", 0.6739, 0.1657, 0.0117], ["N", 0.8296, 0.4895, 0.014], ["N", 0.9911, 0.8209, 0.014], ["N", 0.0015, 0.3225, 0.0143], ["Ga", 0.1665, 0.6665, 0.0556], ["Ga", 0.3321, 0.9968, 0.0552], ["Ga", 0.163, 0.1659, 0.0547], ["Ga", 0.3311, 0.5003, 0.0548], ["Ga", 0.4991, 0.8328, 0.0555], ["Ga", 0.5019, 0.3348, 0.0557], ["Ga", 0.6675, 0.6676, 0.0556], ["Ga", 0.8328, 0.9991, 0.0551], ["Ga", 0.6691, 0.1674, 0.0543], ["Ga", 0.8335, 0.4993, 0.055], ["Ga", 0.9987, 0.8312, 0.0549], ["Ga", 0.0003, 0.3319, 0.0552], ["N", 0.0, 0.5, 0.0689], ["N", 0.1667, 0.8333, 0.0689], ["N", 0.0, 0.0, 0.0689], ["N", 0.1667, 0.3333, 0.0689], ["N", 0.3333, 0.6667, 0.0689], ["N", 0.3333, 0.1667, 0.0689], ["N", 0.5, 0.5, 0.0689], ["N", 0.6667, 0.8333, 0.0689], ["N", 0.5, 0.0, 0.0689], ["N", 0.6667, 0.3333, 0.0689], ["N", 0.8333, 0.6667, 0.0689], ["N", 0.8333, 0.1667, 0.0689], ["Ga", 0.0, 0.5, 0.1105], ["Ga", 0.1667, 0.8333, 0.1105], ["Ga", 0.0, 0.0, 0.1105], ["Ga", 0.1667, 0.3333, 0.1105], ["Ga", 0.3333, 0.6667, 0.1105], ["Ga", 0.3333, 0.1667, 0.1105], ["Ga", 0.5, 0.5, 0.1105], ["Ga", 0.6667, 0.8333, 0.1105], ["Ga", 0.5, 0.0, 0.1105], ["Ga", 0.6667, 0.3333, 0.1105], ["Ga", 0.8333, 0.6667, 0.1105], ["Ga", 0.8333, 0.1667, 0.1105], ["N", 0.1667, 0.6667, 0.1241], ["N", 0.3333, 1.0, 0.1241], ["N", 0.1667, 0.1667, 0.1241], ["N", 0.3333, 0.5, 0.1241], ["N", 0.5, 0.8333, 0.1241], ["N", 0.5, 0.3333, 0.1241], ["N", 0.6667, 0.6667, 0.1241], ["N", 0.8333, 1.0, 0.1241], ["N", 0.6667, 0.1667, 0.1241], ["N", 0.8333, 0.5, 0.1241], ["N", 0.0, 0.8333, 0.1241], ["N", 1.0, 0.3333, 0.1241], ["Ga", 0.1667, 0.6667, 0.1658], ["Ga", 0.3333, 1.0, 0.1658], ["Ga", 0.1667, 0.1667, 0.1658], ["Ga", 0.3333, 0.5, 0.1658], ["Ga", 0.5, 0.8333, 0.1658], ["Ga", 0.5, 0.3333, 0.1658], ["Ga", 0.6667, 0.6667, 0.1658], ["Ga", 0.8333, 1.0, 0.1658], ["Ga", 0.6667, 0.1667, 0.1658], ["Ga", 0.8333, 0.5, 0.1658], ["Ga", 0.0, 0.8333, 0.1658], ["Ga", 1.0, 0.3333, 0.1658], ["N", 0.0, 0.5, 0.1794], ["N", 0.1667, 0.8333, 0.1794], ["N", 0.0, 0.0, 0.1794], ["N", 0.1667, 0.3333, 0.1794], ["N", 0.3333, 0.6667, 0.1794], ["N", 0.3333, 0.1667, 0.1794], ["N", 0.5, 0.5, 0.1794], ["N", 0.6667, 0.8333, 0.1794], ["N", 0.5, 0.0, 0.1794], ["N", 0.6667, 0.3333, 0.1794], ["N", 0.8333, 0.6667, 0.1794], ["N", 0.8333, 0.1667, 0.1794], ["Ga", 0.0, 0.5, 0.2211], ["Ga", 0.1667, 0.8333, 0.2211], ["Ga", 0.0, 0.0, 0.2211], ["Ga", 0.1667, 0.3333, 0.2211], ["Ga", 0.3333, 0.6667, 0.2211], ["Ga", 0.3333, 0.1667, 0.2211], ["Ga", 0.5, 0.5, 0.2211], ["Ga", 0.6667, 0.8333, 0.2211], ["Ga", 0.5, 0.0, 0.2211], ["Ga", 0.6667, 0.3333, 0.2211], ["Ga", 0.8333, 0.6667, 0.2211], ["Ga", 0.8333, 0.1667, 0.2211], ["N", 0.1667, 0.6667, 0.2347], ["N", 0.3333, 1.0, 0.2347], ["N", 0.1667, 0.1667, 0.2347], ["N", 0.3333, 0.5, 0.2347], ["N", 0.5, 0.8333, 0.2347], ["N", 0.5, 0.3333, 0.2347], ["N", 0.6667, 0.6667, 0.2347], ["N", 0.8333, 1.0, 0.2347], ["N", 0.6667, 0.1667, 0.2347], ["N", 0.8333, 0.5, 0.2347], ["N", 0.0, 0.8333, 0.2347], ["N", 1.0, 0.3333, 0.2347], ["H", 0.3333, 1.0, 0.2564], ["H", 0.1667, 0.1667, 0.2564], ["H", 0.3333, 0.5, 0.2564], ["H", 0.5, 0.8333, 0.2564], ["H", 0.6667, 0.6667, 0.2564], ["H", 0.6667, 0.1667, 0.2564], ["H", 0.8333, 0.5, 0.2564], ["H", 0.0, 0.8333, 0.2564], ["H", 1.0, 0.3333, 0.2564], ["Al", 0.042, 0.9695, 0.831], ["N", 0.9361, 0.7571, 0.9055], ["O", 0.2152, 0.3213, 0.9572], ["O", 0.9386, 0.4843, 0.8198], ["Ge", 0.5694, 0.233, 0.8022], ["Al", 0.6738, 0.5733, 0.6605], ["N", 0.4938, 0.8808, 0.9084], ["O", 0.9886, 0.6682, 0.8599], ["Al", 0.5164, 0.3511, 0.7457], ["N", 0.785, 0.6044, 0.9603], ["Al", 0.1534, 0.7569, 0.7094], ["O", 0.0996, 0.0817, 0.9172], ["Al", 0.6212, 0.4697, 0.9469], ["O", 0.7572, 0.5663, 0.7947], ["O", 0.0908, 0.6605, 0.6776], ["O", 0.6847, 0.4663, 0.8853], ["O", 0.6352, 0.2542, 0.8369], ["O", 0.9309, 0.3863, 0.695], ["O", 0.7763, 0.504, 0.6793], ["O", 0.9296, 0.8986, 0.9612], ["Al", 0.7252, 0.8562, 0.7582], ["Al", 0.2134, 0.0777, 0.8882], ["Al", 0.5848, 0.6548, 0.7229], ["Al", 0.6112, 0.1749, 0.9364], ["Ge", 0.185, 0.643, 0.7686], ["O", 0.1563, 0.6179, 0.7301], ["O", 0.1891, 0.8489, 0.6356], ["N", 0.7519, 0.0797, 0.8673], ["O", 0.514, 0.1572, 0.9046], ["O", 0.0065, 0.8102, 0.8142], ["O", 0.4975, 0.5151, 0.9637], ["O", 0.6189, 0.3106, 0.9593], ["O", 0.4803, 0.3902, 0.9212], ["N", 0.7298, 0.2896, 0.779], ["O", 0.9681, 0.4707, 0.6382], ["Al", 0.9364, 0.8917, 0.7113], ["O", 0.7635, 0.1914, 0.9241], ["O", 0.0812, 0.6009, 0.9157], ["Al", 0.5678, 0.6811, 0.8411], ["N", 0.3312, 0.7177, 0.9609], ["Al", 0.4445, 0.8586, 0.7425], ["N", 0.8334, 0.0617, 0.7663], ["O", 0.329, 0.3145, 0.6796], ["N", 0.395, 0.0648, 0.7997], ["O", 0.5533, 0.9177, 0.6837], ["O", 0.3941, 0.6945, 0.637], ["Al", 0.8605, 0.2289, 0.893], ["O", 0.6856, 0.876, 0.636], ["N", 0.4907, 0.3301, 0.7861], ["Ge", 0.6976, 0.1189, 0.7698], ["O", 0.7683, 0.7708, 0.7316], ["Al", 0.3964, 0.6951, 0.8939], ["O", 0.6702, 0.3915, 0.7297], ["O", 0.6492, 0.1952, 0.6876], ["N", 0.1809, 0.4365, 0.8358], ["O", 0.2237, 0.3572, 0.6348], ["O", 0.0301, 0.0289, 0.7363], ["Al", 0.936, 0.7449, 0.9443], ["O", 0.3523, 0.2233, 0.8752], ["O", 0.3413, 0.8758, 0.7155], ["Ge", 0.151, 0.1979, 0.6558], ["N", 0.6325, 0.0201, 0.8049], ["Al", 0.9538, 0.9264, 0.8994], ["O", 0.9518, 0.386, 0.8729], ["N", 0.2387, 0.6586, 0.8744], ["O", 0.52, 0.0273, 0.9603], ["Ge", 0.2385, 0.9978, 0.6547], ["O", 0.5723, 0.0418, 0.74], ["Al", 0.3674, 0.4452, 0.9367], ["Al", 0.4883, 0.8613, 0.9471], ["Al", 0.9465, 0.3209, 0.6602], ["O", 0.5614, 0.7352, 0.8767], ["O", 0.4964, 0.528, 0.8224], ["Al", 0.1112, 0.7316, 0.8888], ["O", 0.1843, 0.1366, 0.8227], ["O", 0.0011, 0.0611, 0.6329], ["O", 0.751, 0.7037, 0.847], ["Al", 0.2779, 0.6245, 0.8378], ["Ge", 0.3034, 0.1662, 0.6988], ["N", 0.1424, 0.0506, 0.6794], ["Al", 0.8184, 0.7453, 0.8108], ["Al", 0.1183, 0.4642, 0.7075], ["N", 0.8412, 0.6688, 0.6389], ["O", 0.4541, 0.7468, 0.827], ["O", 0.052, 0.9899, 0.8677], ["O", 0.5127, 0.0021, 0.6341], ["Ge", 0.9384, 0.6019, 0.6583], ["O", 0.2846, 0.1426, 0.6322], ["O", 0.5184, 0.5133, 0.6385], ["Ge", 0.2822, 0.4206, 0.7558], ["Al", 0.4092, 0.8863, 0.8135], ["Al", 0.1478, 0.6389, 0.9501], ["O", 0.3143, 0.5298, 0.9124], ["O", 0.2661, 0.5207, 0.6865], ["Al", 0.1213, 0.4825, 0.8942], ["Al", 0.6597, 0.9193, 0.8887], ["Al", 0.647, 0.1707, 0.6496], ["O", 0.6366, 0.3054, 0.6342], ["O", 0.0953, 0.766, 0.9612], ["Al", 0.6321, 0.096, 0.8432], ["N", 0.8091, 0.1654, 0.6408], ["O", 0.3727, 0.1968, 0.732], ["Al", 0.4228, 0.9816, 0.8885], ["Al", 0.5038, 0.0307, 0.7012], ["O", 0.6461, 0.8656, 0.9622], ["O", 0.9237, 0.1306, 0.9614], ["O", 0.2405, 0.926, 0.8924], ["Al", 0.1495, 0.2846, 0.8164], ["O", 0.3871, 0.0737, 0.6799], ["Ge", 0.03, 0.1688, 0.7514], ["N", 0.1982, 0.2526, 0.7778], ["O", 0.0258, 0.2283, 0.6734], ["Al", 0.0685, 0.2101, 0.9358], ["O", 0.883, 0.9415, 0.8174], ["O", 0.8048, 0.9366, 0.911], ["O", 0.9584, 0.2203, 0.8179], ["O", 0.2547, 0.5371, 0.7778], ["O", 0.0354, 0.8101, 0.7137], ["N", 0.1207, 0.3402, 0.7338], ["O", 0.4559, 0.9718, 0.8517], ["Al", 0.7567, 0.3675, 0.7021], ["Al", 0.8501, 0.4759, 0.7875], ["O", 0.02, 0.6183, 0.7762], ["Al", 0.8513, 0.0231, 0.6559], ["O", 0.8491, 0.9287, 0.6847], ["Al", 0.8187, 0.0518, 0.81], ["Al", 0.5729, 0.5334, 0.7903], ["O", 0.685, 0.7432, 0.7881], ["Al", 0.3831, 0.4917, 0.6666], ["Ge", 0.3111, 0.1714, 0.7929], ["Ge", 0.5243, 0.8558, 0.6496], ["Al", 0.0418, 0.6738, 0.8238], ["Al", 0.5181, 0.3188, 0.8899], ["Al", 0.8151, 0.956, 0.9484], ["O", 0.5535, 0.7861, 0.7405], ["O", 0.5629, 0.5953, 0.6871], ["O", 0.0401, 0.2988, 0.9088], ["N", 0.476, 0.5008, 0.7487], ["O", 0.0532, 0.4774, 0.9666], ["O", 0.22, 0.7317, 0.8188], ["Al", 0.8197, 0.6307, 0.8752], ["O", 0.3412, 0.8096, 0.7728], ["Al", 0.9941, 0.3796, 0.8372]]}, "definitions": "The barrier for holes is the channel's valence edge less the insulator's, and that for electrons is the insulator's conduction edge less the channel's. By our own rule, the glass's valence edge passes over one filled level for every 20 anions, which in oxides usually puts it 0.2 to 0.7 eV under the highest, and with nitrogen can put it further. Its conduction edge passes over up to as many empty levels that are spread over fewer than ten atoms.", "run_times": ["r²SCAN and HSE06 on the channel's crystal (4 atoms): 11 s on 16 vCPUs (Intel Xeon).", "melt, quench and vibrations of the glass with PET-MAD, 6 runs (125 atoms): 2,098 to 2,444 s each on 4 vCPUs (AMD EPYC).", "r²SCAN relaxation of the glass in the DFT code, 6 runs (125 atoms): 81 to 798 s each on 16 vCPUs (AMD EPYC, Intel Xeon).", "levels of the glass in the DFT code, once with HSE06 and twice with dielectric-dependent PBE0, 6 runs (125 atoms): 201 to 594 s each on 16 vCPUs (AMD EPYC, Intel Xeon).", "melt and quench of the insulator on the channel with PET-MAD, 10 runs (311 atoms): 897 to 3,128 s each on 16 vCPUs (AMD EPYC, Intel Xeon).", "r²SCAN relaxation of the stack in the DFT code, 10 runs (401 atoms): 257 to 1,066 s each on 16 vCPUs (AMD EPYC, Intel Xeon)."]}